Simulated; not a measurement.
{"formula": "SrMnGe2O6", "space_group": "C2/c", "property": "orbital make-up of the electronic states", "method": {"name": "r²SCAN+U (U = 1.7 eV on Mn), with Löwdin's projections of the states", "program": "our DFT code", "known_error": "In our tests on eleven compounds of Cr to Ni, VASP's U, which acts on other orbitals than our DFT code's, gave the d states 1 to 9 points more of the valence edge, in one made the lowest empty state another band's, and moved the d states' centre up by up to 0.4 eV and the anion's p down by up to 0.6 in the five where those were compared, while another choice of orbitals often changes a share by 10 to 60% of itself."}, "notes": ["Our DFT code projects the states on free atoms' orbitals, made orthogonal by Löwdin's method, and our own script averages over energy, so counts and shares are approximate.", "A shell's centre is the mean energy of the middle 80% of its filled states, over all its element's atoms, and its marks are the means around their 10% and 90% points. Its count includes its share of the bonds, so a formally empty shell has one too.", "What a shell has below the lowest energy that is counted, as in the 2s bands of N, O and F, is left out, so its count can be short.", "Energies are from the valence-band top, and states are counted down to −12 eV, or −17 for Ge 4s. A shell may have gaps between its marks, so its centre is a mean and needn't be a level. Weight in a distant band can pull a mark far out, and the centre too.", "The U lowers the filled states of the shell that it acts on and raises the empty ones, so these figures depend on its size.", "The shares of the highest filled and the lowest empty state are means over any states that are degenerate with them. Those within 0.3 eV can differ, since a flatter band nearby can outweigh that state.", "The empty d shell of Sr is projected on for the shares, and not for the counts.", "The d shell of Sr is wide enough to take in part of the neighbours' states, so its weight in the filled states can be too high.", "The remaining notes are on the crystal's structure and ground state.", "In our tests on oxides of divalent Mn or Ni, the gap in r²SCAN with a U was mostly too narrow, by up to 1.8 eV.", "r²SCAN+U can choose the wrong magnetic order, or give one to a crystal that really has none."], "caution": "Some of these results are doubtful; see the notes after them.", "values": {"filled_shells": {"Mn 3d": {"electrons_per_atom": 5.2, "centre_eV": -2.21, "lower_mark_eV": -4.8, "upper_mark_eV": -0.3}, "Ge 4s": {"electrons_per_atom": 0.5, "centre_eV": -8.79, "lower_mark_eV": -10.1, "upper_mark_eV": -6.2}, "Ge 4p": {"electrons_per_atom": 1.0, "centre_eV": -5.69, "lower_mark_eV": -7.5, "upper_mark_eV": -3.3}, "O 2p": {"electrons_per_atom": 5.1, "centre_eV": -4.01, "lower_mark_eV": -7.1, "upper_mark_eV": -2.1}}, "shares_within_0.3_eV_of_the_valence_band_top_percent": {"Mn 3d": 54, "O 2p": 40, "Ge 4p": 2, "Ge 4s": 1, "the rest": 4}, "shares_within_0.3_eV_of_the_conduction_band_bottom_percent": {"Ge 4s": 23, "O 2p": 14, "Ge 4p": 1, "Mn 3d": 1, "the rest": 61}, "shares_of_the_highest_filled_state_percent": {"Mn 3d": 53, "O 2p": 43, "Ge 4p": 1, "the rest": 2}, "shares_of_the_lowest_empty_state_percent": {"Ge 4s": 23, "O 2p": 11, "Mn 3d": 1, "Ge 4p": 1, "the rest": 65}}, "structure": {"cell": {"a": 10.395, "b": 9.42, "c": 5.529, "beta": 104.74}, "sites": [["Sr", "4e", 0, 0.1914, 0.25], ["Mn", "4e", 0, 0.5936, 0.25], ["Ge", "8f", 0.2178, 0.0953, 0.7812], ["O", "8f", 0.1108, 0.413, 0.1392], ["O", "8f", 0.142, 0.2544, 0.6823], ["O", "8f", 0.1465, 0.0219, 0.0181]], "relaxed_in": "r²SCAN+U (U = 1.7 eV on Mn)", "starting_structure": "a calculated one from the Materials Project"}, "ground_state": {"method": "r²SCAN+U", "program": "our DFT code", "energy_above_hull_meV_per_atom": 0, "magnetic_order": "antiferromagnetic"}, "notes_on_the_results": {"notes": ["The rest of the states lies in shells that aren't named, such as most elements' outer s, or in no orbital, as between the atoms. At the conduction-band bottom it is so large that the named shells are a poor description. Most metals' empty p shells aren't projected on, so their neighbours' counts and shares take in part of that weight."]}, "run_times": {"this_property": ["Our DFT code, r²SCAN+U single point with density of states, 2 runs (40 atoms, 45 k-points, 396-point k-mesh for the density of states, spin-polarised): 2.3 to 3.1 min each on 16 vCPUs (AMD EPYC).", "Of these, the runs added for the analysis of the shells (methods run: r²SCAN+U) used 37 vCPU-minutes.", "Of these, the runs added for the analysis of the band edges (methods run: r²SCAN+U) used 50 vCPU-minutes.", "A calculation may also rest on runs that weren't added for it."]}}